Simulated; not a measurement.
{"material": "Pt₂Ge on In₂AsP(001)", "family": "semiconductors under one contact", "design": {"semiconductor": "In2AsP", "face": "(001)", "contact": "Pt2Ge"}, "name": "Pt₂Ge on In₂AsP(001)", "semiconductor": "In2AsP", "semiconductor_face": "(001)", "contact": "Pt2Ge", "contact_structure": "Fe₂P type", "contact_space_group": "P-62m", "spin": "none, so any magnetic order is left out", "terminating_element": null, "segregated_element": null, "method": "Periodic cells of alternating semiconductor and contact, each with two interfaces and its own orientation of the contact, which takes the strain. The learned potential PET-MAD chose each cell's endings and arrangement. Our DFT code then relaxed all but the semiconductor's middle in r²SCAN (PAW, 480 eV). A barrier joins r²SCAN's Fermi level to the bulk's HSE06 band edges through the electrostatic potential in that middle, with spin–orbit coupling in the valence edge. It and the interface energy are means of the cell's two interfaces. The interface energy is against the bulk semiconductor and the strained contact, whose strain energy is the learned potential's, at the chemical potentials given, which are in the middle of any range that is left free, and against the pure element for any added atoms. That with no reservoir has each cell at the potentials that favour it least, of those that the two crystals allow with the difference between the two mixed elements held as given. A relaxation has settled once its forces are under 0.12 eV/Å and the next step promises under 0.03 eV, or once they are under 0.35 eV/Å and two steps have gained under 0.03 eV.", "check_against_measurements": {"summary": "The calculated electron barriers were compared with 84 published values, for cleanly laid metals and a few silicides on 16 semiconductors, and their difference between two semiconductors under one contact was 0.42 eV off (root mean square), or 0.38 eV without two partly finished cases. Diamond, SiC, GaN and ZnO were then set aside, as their barriers had been 0.6 to 1.2 eV off in separate checks of changing the contact, and on the other eleven it was 0.30 eV off, against 0.58 eV for predicting none, with barriers that were 0.16 eV too low on average, and nearly 0.4 eV on ZnS, ZnTe and CdTe. The difference between two contacts on one III–V crystal was worse than predicting none, and so was that between two nitrides or other such compounds on Si or Ge. On Ge, counting a later comparison, six of the seven contacts that were calculated under 0.35 eV measure 0.49 to 0.60. The ordered alloys, InAs, GaSb, AlSb, AlP, BP, BAs, BeTe, CdSe, the polar faces of CdS, compound contacts on any of these but Si and Ge, hole barriers, interface energies and the effect of changing the face are unchecked.", "properties": {"electron barrier": {"bar": "missed, with an error in a change of 0.42 eV, against a bar of 0.40 and 1.50 for predicting no change, once two partly finished cases are counted", "least_change_taken_as_resolved": "0.45 eV"}}, "failed": {"a barrier's change between two contacts on one III–V crystal": "an error in a change of 0.22 eV, against a bar of 0.40 and 0.17 for predicting no change", "a barrier's change between two nitrides or other such compounds on Si or Ge": "an error in a change of 0.36 eV, against a bar of 0.40 and 0.26 for predicting no change"}}, "notes": ["arsenic's chemical potential is against its layers as r²SCAN relaxed them, which lie much further apart than in grey arsenic", "every interface is clean and at 0 K; the search lets the outer 3 to 4 Å of each crystal mix, which for a reactive metal can take up most or all of the contact, as that may be only 11 Å thick", "the search is short and can miss the lowest arrangement, and the barriers have no image lowering or band bending", "the k-mesh is shifted to leave out the zone's centre, so states at a band's very edge aren't sampled; a negative barrier means that the Fermi level lies in the band, and its size is rough", "VASP supplied the band edges' small steps from the k-mesh to the true extrema, and the spin–orbit shift", "the two mixed elements' chemical potentials differ as the energies of formation of InAs and InP do, or as nearly as the contact allows", "In₂AsP is an ordered crystal, which stands for the alloy with equal parts"], "caution": "Some of these results are doubtful; see the notes after them.", "electron_barrier_eV": 0.25, "hole_barrier_eV": 0.5, "hse06_band_gap_eV": 0.75, "interface_energy_J_per_m2": 0.13, "interface_energy_with_no_reservoir_J_per_m2": 0.18, "values_are": "means over the cells", "cells_without_a_result": 0, "barrier_standard_error_eV": 0.14, "barrier_standard_error_is": "from the 0.14 eV by which such a contact's cells usually scatter", "chemical_potentials_against_the_elements_eV": {"In": -0.37, "As": -0.39, "P": -0.37, "Pt": -0.27, "Ge": -0.54}, "cells": [{"contact_face": "(10-10)", "contact_strains_percent": [0.0, -5.9], "area_angstrom2": 90.2, "formula": "As20Ge31In45P25Pt64", "electron_barrier_eV": 0.25, "hole_barrier_eV": 0.5, "interface_energy_J_per_m2": 0.13, "k_mesh": [4, 4, 1], "largest_force_eV_per_angstrom": 0.089, "relaxation_settled": true, "thickest_mixed_layer_angstrom": 2.6, "contact_atoms": 95, "contact_atoms_over_3.6_angstrom_from_the_semiconductors": 58, "structure_from_the_learned_potential": {"lattice_angstrom": [[-8.495, 4.248, 0.0], [-4.247, -8.496, 0.0], [2.079, 0.801, 43.605]], "species": ["Ge", "Ge", "Ge", "Ge", "Pt", "Pt", "Pt", "Pt", "Pt", "Pt", "P", "Ge", "Pt", "Ge", "Pt", "Ge", "Pt", "Pt", "P", "Pt", "P", "Pt", "Pt", "Pt", "Pt", "P", "In", "In", "In", "In", "In", "As", "As", "As", "As", "As", "In", "In", "In", "In", "In", "P", "P", "P", "P", "P", "In", "In", "In", "In", "In", "As", "As", "As", "As", "As", "In", "In", "In", "In", "In", "P", "P", "P", "P", "P", "In", "In", "In", "In", "In", "As", "As", "As", "As", "As", "In", "In", "In", "In", "In", "P", "P", "P", "P", "P", "In", "In", "In", "In", "In", "As", "As", "As", "As", "As", "In", "In", "In", "In", "In", "P", "P", "P", "P", "P", "Pt", "Pt", "Pt", "Pt", "In", "Pt", "In", "Pt", "In", "Ge", "Pt", "In", "In", "P", "Pt", "Pt", "Pt", "Pt", "Ge", "Ge", "Pt", "Pt", "Ge", "Pt", "Pt", "Pt", "Pt", "Ge", "Ge", "Ge", "Ge", "Pt", "Pt", "Pt", "Pt", "Ge", "Ge", "Ge", "Ge", "Pt", "Pt", "Pt", "Pt", "Pt", "Pt", "Pt", "Pt", "Ge", "Ge", "Ge", "Ge", "Pt", "Pt", "Pt", "Pt", "Pt", "Pt", "Pt", "Pt", "Ge", "Ge", "Ge", "Ge", "Pt", "Pt", "Pt", "Pt", "Pt", "Pt", "Pt", "Pt", "Ge", "Ge", "Ge", "Ge", "Pt", "Pt", "Pt", "Pt"], "cartesian_positions_angstrom": [[-4.203, -7.076, -17.108], [-7.531, 2.654, -17.086], [-6.594, -0.549, -16.854], [-5.172, -3.96, -16.964], [-7.69, -4.736, -17.076], [-1.311, -2.631, -16.963], [-2.505, 0.969, -16.874], [-9.218, -1.342, -16.729], [-4.336, -1.582, -16.461], [-5.349, 1.585, -16.461], [-9.225, -3.476, -15.771], [-2.024, -0.906, -15.287], [-10.983, -4.784, -15.008], [-10.492, 0.037, -15.03], [-4.682, -7.398, -14.764], [-6.719, -6.064, -14.81], [-4.51, -4.539, -14.593], [-7.426, -0.791, -14.466], [-5.535, -2.14, -14.493], [-7.299, -3.69, -14.384], [-6.537, 1.321, -14.389], [-8.859, 1.793, -14.104], [-9.688, -2.256, -13.764], [-4.589, 2.286, -13.726], [-3.467, -2.058, -13.659], [-3.404, -6.262, -13.19], [-8.595, 3.874, -12.304], [-4.152, 0.127, -12.217], [-8.613, -0.109, -12.062], [-8.589, -4.198, -11.973], [-4.2, -3.974, -11.834], [-6.343, -0.01, -10.622], [-2.084, 0.029, -10.56], [-10.772, -4.316, -10.549], [-6.412, -4.195, -10.466], [-10.572, 0.022, -10.344], [-6.376, 2.065, -8.988], [-10.636, -2.198, -8.952], [-6.357, -6.367, -8.966], [-6.372, -2.047, -8.958], [-2.116, -2.031, -8.923], [-8.495, -6.372, -7.501], [-8.495, -2.124, -7.501], [-4.247, -6.372, -7.501], [-4.247, -2.124, -7.501], [-8.495, 2.124, -7.501], [-8.495, -4.248, -6.048], [-8.495, 0.0, -6.048], [-4.247, -4.248, -6.048], [-4.247, 0.0, -6.048], [0.0, 0.0, -6.048], [-10.618, -4.248, -4.501], [-10.618, 0.0, -4.501], [-6.371, -4.248, -4.501], [-6.371, 0.0, -4.501], [-2.124, 0.0, -4.501], [-6.371, 2.124, -2.952], [-10.618, -2.124, -2.952], [-6.371, -6.372, -2.952], [-6.371, -2.124, -2.952], [-2.124, -2.124, -2.952], [-8.495, -6.372, -1.5], [-8.495, -2.124, -1.5], [-4.247, -6.372, -1.5], [-4.247, -2.124, -1.5], [-8.495, 2.124, -1.5], [-8.495, -4.248, -0.047], [-8.495, 0.0, -0.047], [-4.247, -4.248, -0.047], [-4.247, 0.0, -0.047], [0.0, 0.0, -0.047], [-10.618, -4.248, 1.5], [-10.618, 0.0, 1.5], [-6.371, -4.248, 1.5], [-6.371, 0.0, 1.5], [-2.124, 0.0, 1.5], [-6.371, 2.124, 3.048], [-10.618, -2.124, 3.048], [-6.371, -6.372, 3.048], [-6.371, -2.124, 3.048], [-2.124, -2.124, 3.048], [-8.495, -6.372, 4.501], [-8.495, -2.124, 4.501], [-4.247, -6.372, 4.501], [-4.247, -2.124, 4.501], [-8.495, 2.124, 4.501], [-8.495, -4.248, 5.954], [-8.495, 0.0, 5.954], [-4.247, -4.248, 5.954], [-4.247, 0.0, 5.954], [0.0, 0.0, 5.954], [-10.618, -4.248, 7.501], [-10.618, 0.0, 7.501], [-6.371, -4.248, 7.501], [-6.371, 0.0, 7.501], [-2.124, 0.0, 7.501], [-6.446, 2.13, 9.006], [-10.732, -2.124, 9.09], [-6.327, -6.382, 9.098], [-6.373, -2.132, 9.063], [-2.109, -2.128, 9.06], [-8.554, -6.202, 10.446], [-8.477, 2.282, 10.525], [-8.55, -1.883, 10.488], [-4.221, -2.476, 10.536], [-4.285, -6.505, 10.696], [-8.037, 0.193, 11.424], [-8.776, -4.029, 11.25], [-4.194, -4.465, 11.836], [-8.418, 4.184, 11.863], [-5.346, -0.05, 11.731], [-4.261, 2.285, 12.884], [-10.264, 0.415, 12.906], [-3.655, -1.819, 12.783], [-2.297, 0.545, 13.011], [-10.5, -3.946, 13.035], [-8.806, -2.012, 13.087], [-6.796, -3.997, 13.077], [-7.192, 1.397, 13.697], [-4.08, -5.429, 13.912], [-4.23, -7.59, 14.428], [-1.138, -1.62, 14.396], [-6.254, -1.139, 14.352], [-4.869, -3.496, 14.814], [-4.231, 2.19, 15.274], [-3.832, -1.192, 15.18], [-8.893, -0.222, 15.265], [-6.45, 3.372, 15.302], [-9.515, -2.663, 15.39], [-2.972, -5.553, 15.996], [-8.519, -4.377, 16.863], [-2.487, -2.805, 16.58], [-3.304, 0.551, 16.8], [-5.123, -7.262, 16.67], [-8.434, 2.379, 16.529], [-6.138, -3.904, 16.764], [-6.891, -0.805, 16.639], [-8.44, 0.505, 18.114], [-7.275, -2.419, 18.484], [-1.012, -0.577, 18.394], [-6.344, -5.812, 18.348], [-2.257, -4.589, 18.418], [-9.719, -3.238, 18.734], [-3.333, -1.426, 18.604], [-4.501, 2.018, 18.607], [-6.738, 3.047, 18.292], [-5.536, -0.213, 18.542], [-3.59, -6.68, 18.554], [-4.549, -3.577, 18.611], [-1.686, -2.681, 20.252], [-9.213, -1.306, 20.292], [-2.939, 0.632, 20.229], [-8.19, -4.605, 20.282], [-7.946, 2.475, 20.44], [-6.849, -0.78, 20.624], [-4.894, -7.154, 20.606], [-5.863, -3.976, 20.667], [-3.435, -4.881, 20.94], [-10.911, -3.801, 20.877], [-4.438, -1.716, 20.916], [-5.642, 1.504, 20.864], [-8.855, 0.373, 22.494], [-7.812, -2.717, 22.368], [-1.476, -0.699, 22.364], [-6.743, -5.954, 22.331], [-2.72, -2.919, 22.592], [-10.213, -1.812, 22.641], [-3.781, 0.334, 22.619], [-9.186, -5.0, 22.562], [-5.066, -3.554, 22.975], [-4.051, -6.851, 22.902], [-6.046, -0.478, 22.965], [-7.25, 2.702, 22.863], [-3.224, -4.816, 24.794], [-10.772, -3.756, 24.743], [-4.407, -1.601, 25.155], [-5.427, 1.542, 24.847], [-5.612, -5.573, 24.555], [-0.342, -0.319, 24.644], [-6.662, -2.392, 24.648], [-7.747, 0.718, 24.682], [-1.555, -2.469, 24.775], [-8.951, -1.481, 24.836], [-2.592, 0.765, 24.78], [-7.962, -4.57, 24.665]]}, "structure_relaxed_in_r2scan": {"lattice_angstrom": [[-8.495, 4.248, 0.0], [-4.247, -8.496, 0.0], [2.183, 0.822, 43.547]], "species": ["Ge", "Ge", "Ge", "Ge", "Pt", "Pt", "Pt", "Pt", "Pt", "Pt", "P", "Ge", "Pt", "Ge", "Pt", "Ge", "Pt", "Pt", "P", "Pt", "P", "Pt", "Pt", "Pt", "Pt", "P", "In", "In", "In", "In", "In", "As", "As", "As", "As", "As", "In", "In", "In", "In", "In", "P", "P", "P", "P", "P", "In", "In", "In", "In", "In", "As", "As", "As", "As", "As", "In", "In", "In", "In", "In", "P", "P", "P", "P", "P", "In", "In", "In", "In", "In", "As", "As", "As", "As", "As", "In", "In", "In", "In", "In", "P", "P", "P", "P", "P", "In", "In", "In", "In", "In", "As", "As", "As", "As", "As", "In", "In", "In", "In", "In", "P", "P", "P", "P", "P", "Pt", "Pt", "Pt", "Pt", "In", "Pt", "In", "Pt", "In", "Ge", "Pt", "In", "In", "P", "Pt", "Pt", "Pt", "Pt", "Ge", "Ge", "Pt", "Pt", "Ge", "Pt", "Pt", "Pt", "Pt", "Ge", "Ge", "Ge", "Ge", "Pt", "Pt", "Pt", "Pt", "Ge", "Ge", "Ge", "Ge", "Pt", "Pt", "Pt", "Pt", "Pt", "Pt", "Pt", "Pt", "Ge", "Ge", "Ge", "Ge", "Pt", "Pt", "Pt", "Pt", "Pt", "Pt", "Pt", "Pt", "Ge", "Ge", "Ge", "Ge", "Pt", "Pt", "Pt", "Pt", "Pt", "Pt", "Pt", "Pt", "Ge", "Ge", "Ge", "Ge", "Pt", "Pt", "Pt", "Pt"], "cartesian_positions_angstrom": [[-4.216, -7.071, -17.096], [-7.498, 2.648, -17.086], [-6.649, -0.505, -16.926], [-5.12, -3.963, -16.958], [-7.642, -4.755, -17.048], [-1.227, -2.676, -16.97], [-2.514, 0.953, -16.891], [-9.222, -1.371, -16.708], [-4.373, -1.613, -16.506], [-5.346, 1.591, -16.497], [-9.144, -3.481, -15.728], [-2.035, -0.929, -15.35], [-10.902, -4.785, -15.003], [-10.441, 0.06, -14.987], [-4.664, -7.434, -14.744], [-6.673, -6.028, -14.847], [-4.455, -4.612, -14.611], [-7.431, -0.735, -14.479], [-5.567, -2.058, -14.513], [-7.24, -3.663, -14.332], [-6.459, 1.34, -14.415], [-8.819, 1.853, -14.126], [-9.68, -2.269, -13.746], [-4.529, 2.265, -13.729], [-3.495, -2.094, -13.744], [-3.402, -6.28, -13.212], [-8.589, 3.856, -12.266], [-4.162, 0.062, -12.235], [-8.636, -0.039, -12.078], [-8.611, -4.198, -11.982], [-4.199, -3.933, -11.866], [-6.361, -0.026, -10.632], [-2.105, 0.035, -10.555], [-10.77, -4.325, -10.52], [-6.414, -4.193, -10.487], [-10.591, 0.011, -10.35], [-6.372, 2.044, -8.98], [-10.638, -2.203, -8.942], [-6.353, -6.36, -8.968], [-6.375, -2.058, -8.957], [-2.118, -2.033, -8.931], [-8.495, -6.372, -7.501], [-8.495, -2.124, -7.501], [-4.247, -6.372, -7.501], [-4.247, -2.124, -7.501], [-8.495, 2.124, -7.501], [-8.495, -4.248, -6.048], [-8.495, 0.0, -6.048], [-4.247, -4.248, -6.048], [-4.247, 0.0, -6.048], [0.0, 0.0, -6.048], [-10.618, -4.248, -4.501], [-10.618, 0.0, -4.501], [-6.371, -4.248, -4.501], [-6.371, 0.0, -4.501], [-2.124, 0.0, -4.501], [-6.371, 2.124, -2.952], [-10.618, -2.124, -2.952], [-6.371, -6.372, -2.952], [-6.371, -2.124, -2.952], [-2.124, -2.124, -2.952], [-8.495, -6.372, -1.5], [-8.495, -2.124, -1.5], [-4.247, -6.372, -1.5], [-4.247, -2.124, -1.5], [-8.495, 2.124, -1.5], [-8.495, -4.248, -0.047], [-8.495, 0.0, -0.047], [-4.247, -4.248, -0.047], [-4.247, 0.0, -0.047], [0.0, 0.0, -0.047], [-10.618, -4.248, 1.5], [-10.618, 0.0, 1.5], [-6.371, -4.248, 1.5], [-6.371, 0.0, 1.5], [-2.124, 0.0, 1.5], [-6.371, 2.124, 3.048], [-10.618, -2.124, 3.048], [-6.371, -6.372, 3.048], [-6.371, -2.124, 3.048], [-2.124, -2.124, 3.048], [-8.495, -6.372, 4.501], [-8.495, -2.124, 4.501], [-4.247, -6.372, 4.501], [-4.247, -2.124, 4.501], [-8.495, 2.124, 4.501], [-8.495, -4.248, 5.954], [-8.495, 0.0, 5.954], [-4.247, -4.248, 5.954], [-4.247, 0.0, 5.954], [0.0, 0.0, 5.954], [-10.618, -4.248, 7.501], [-10.618, 0.0, 7.501], [-6.371, -4.248, 7.501], [-6.371, 0.0, 7.501], [-2.124, 0.0, 7.501], [-6.439, 2.138, 8.996], [-10.712, -2.119, 9.099], [-6.325, -6.379, 9.101], [-6.374, -2.147, 9.062], [-2.122, -2.125, 9.072], [-8.556, -6.14, 10.42], [-8.462, 2.364, 10.504], [-8.521, -1.896, 10.519], [-4.23, -2.484, 10.534], [-4.266, -6.523, 10.69], [-8.137, 0.243, 11.36], [-8.734, -4.024, 11.316], [-4.179, -4.491, 11.817], [-8.456, 4.211, 11.937], [-5.424, -0.119, 11.66], [-4.308, 2.165, 12.839], [-10.286, 0.457, 12.966], [-3.802, -1.862, 12.837], [-2.34, 0.448, 13.042], [-10.501, -3.918, 13.057], [-8.785, -1.968, 13.125], [-6.871, -4.084, 13.221], [-7.112, 1.304, 13.658], [-4.073, -5.367, 13.933], [-4.26, -7.516, 14.465], [-0.932, -1.607, 14.383], [-6.232, -1.157, 14.47], [-4.926, -3.498, 14.891], [-4.353, 2.127, 15.23], [-3.768, -1.261, 15.236], [-8.869, -0.171, 15.293], [-6.562, 3.354, 15.28], [-9.511, -2.639, 15.404], [-2.966, -5.548, 16.023], [-8.628, -4.444, 16.834], [-2.407, -2.794, 16.632], [-3.318, 0.568, 16.762], [-5.126, -7.25, 16.723], [-8.452, 2.339, 16.626], [-6.24, -3.969, 16.791], [-6.967, -0.903, 16.73], [-8.462, 0.444, 18.197], [-7.354, -2.539, 18.541], [-1.078, -0.553, 18.441], [-6.393, -5.841, 18.372], [-2.285, -4.621, 18.42], [-9.798, -3.298, 18.726], [-3.381, -1.411, 18.586], [-4.552, 1.98, 18.588], [-6.805, 2.969, 18.42], [-5.579, -0.25, 18.584], [-3.631, -6.668, 18.611], [-4.583, -3.571, 18.606], [-1.755, -2.716, 20.243], [-9.284, -1.365, 20.315], [-2.99, 0.668, 20.27], [-8.21, -4.686, 20.327], [-8.072, 2.536, 20.517], [-6.932, -0.784, 20.608], [-4.941, -7.116, 20.641], [-5.916, -3.889, 20.663], [-3.489, -4.882, 20.95], [-10.862, -3.764, 20.937], [-4.398, -1.691, 20.926], [-5.715, 1.514, 20.864], [-8.754, 0.412, 22.428], [-7.752, -2.726, 22.333], [-1.438, -0.657, 22.305], [-6.616, -5.911, 22.302], [-2.678, -2.92, 22.593], [-10.196, -1.769, 22.651], [-3.818, 0.363, 22.603], [-9.192, -5.041, 22.576], [-5.015, -3.52, 22.959], [-4.0, -6.868, 22.929], [-6.044, -0.528, 22.919], [-7.285, 2.778, 22.867], [-3.138, -4.787, 24.748], [-10.689, -3.751, 24.722], [-4.29, -1.583, 25.055], [-5.357, 1.582, 24.63], [-5.546, -5.55, 24.546], [-0.294, -0.248, 24.763], [-6.58, -2.377, 24.711], [-7.693, 0.722, 24.666], [-1.447, -2.398, 24.692], [-8.858, -1.483, 24.778], [-2.561, 0.778, 24.677], [-7.867, -4.537, 24.585]]}}], "notes_on_the_results": {"notes": ["in its cell the two crystals have mixed, so the interface isn't abrupt: the barrier there is that of the mixed layer found, and not of the contact's own crystal and face, and the interface energy includes the heat of that reaction, as far as this thin cell and short search let it go", "along (001) this ordered alloy is a stack of pure planes, and the search tried only three of each face's four endings, so which parent compound's layer meets the contact, and a surplus of up to a plane, may come from that limit or from only a slight preference"]}, "run_times": ["structure search with the learned potential PET-MAD (185 atoms): 1,125 s on 16 vCPUs (AMD EPYC).", "r²SCAN relaxation in our DFT code (185 atoms): 385 s on 60 vCPUs (Intel Xeon).", "r²SCAN single point in our DFT code (185 atoms): 1,877 s on 60 vCPUs (Intel Xeon)."]}